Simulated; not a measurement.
{"formula": "SrPb2PuO6", "space_group": "C2/m", "property": "orbital make-up of the electronic states", "method": {"name": "r²SCAN+U (U = 1 eV on Pu), with Löwdin's projections of the states", "program": "dft", "known_error": "We haven't tested it with a U on an f shell, and without a U another choice of orbitals often changes a share by 10 to 60% of itself, and typically moves a centre by 0.1 eV, or by 0.3 for an early metal's d and 0.7 for a metal's p."}, "notes": ["The DFT code projects the states on free atoms' orbitals, made orthogonal by Löwdin's method, and our own script averages over energy, so counts and shares are approximate.", "A shell's centre is the mean energy of the middle 80% of its filled states, over all its element's atoms, and its marks are the means around their 10% and 90% points. Its count includes its share of the bonds, so a formally empty shell has one too.", "What a shell has below the lowest energy that is counted, as in the 2s bands of N, O and F, is left out, so its count can be short.", "Energies are from the valence-band top, and states are counted down to −12 eV, or −17 for Pb 6s. A shell may have gaps between its marks, so its centre is a mean and needn't be a level. Weight in a distant band can pull a mark far out, and the centre too.", "The U lowers the filled states of the shell that it acts on and raises the empty ones, so these figures depend on its size.", "In reality the 5f states of Pu are much changed by spin–orbit coupling and by correlation, which are left out, so their figures are only a rough guide.", "The shares of the highest filled and the lowest empty state are means over any states that are degenerate with them. Those within 0.3 eV can differ, since a flatter band nearby can outweigh that state.", "The rest of the states lies in shells that aren't named, such as most elements' outer s, or in no orbital, as between the atoms. Most metals' empty p shells aren't projected on, so their neighbours' counts and shares take in part of that weight.", "The empty d shell of Sr is projected on for the shares, and not for the counts.", "The d shells of Sr and Pu are wide enough to take in part of the neighbours' states, so their weight in the filled states can be too high.", "These states are calculated without spin–orbit coupling, which would split Pb 6p.", "The remaining notes are on the crystal's structure and ground state.", "r²SCAN+U can choose the wrong magnetic order, or give one to a crystal that really has none."], "caution": "The crystal's structure or ground state is in some doubt; see the notes after the results.", "structure": {"cell": {"a": 10.528, "b": 6.019, "c": 6.616, "beta": 125.08}, "sites": [["Sr", "2a", 0, 0, 0], ["Pb", "4i", 0.2439, 0, 0.6719], ["Pu", "2d", 0, 0.5, 0.5], ["O", "4i", 0.2978, 0, 0.2137], ["O", "8j", 0.0806, 0.2534, 0.3518]], "relaxed_in": "r²SCAN+U (U = 1 eV on Pu)", "starting_structure": "a calculated one from the Alexandria database"}, "values": {"filled_shells": {"Pb 6s": {"electrons_per_atom": 1.7, "centre_eV": -5.6, "lower_mark_eV": -7.3, "upper_mark_eV": -0.6}, "Pb 6p": {"electrons_per_atom": 1.0, "centre_eV": -2.42, "lower_mark_eV": -4.0, "upper_mark_eV": -0.6}, "Pu 6d": {"electrons_per_atom": 1.6, "centre_eV": -3.9, "lower_mark_eV": -6.9, "upper_mark_eV": -2.2}, "Pu 5f": {"electrons_per_atom": 4.7, "centre_eV": -1.87, "lower_mark_eV": -3.2, "upper_mark_eV": -0.3}, "O 2p": {"electrons_per_atom": 4.7, "centre_eV": -2.29, "lower_mark_eV": -4.2, "upper_mark_eV": -0.8}}, "shares_within_0.3_eV_of_the_valence_band_top_percent": {"Pu 5f": 44, "O 2p": 43, "Pb 6p": 6, "Pb 6s": 3, "Sr 4d": 1, "the rest": 3}, "shares_within_0.3_eV_of_the_conduction_band_bottom_percent": {"Pu 5f": 79, "O 2p": 16, "Pb 6p": 2, "Sr 4d": 1, "the rest": 2}, "shares_of_the_highest_filled_state_percent": {"O 2p": 49, "Pu 5f": 48, "Pb 6p": 1, "the rest": 3}, "shares_of_the_lowest_empty_state_percent": {"Pu 5f": 80, "O 2p": 15, "Sr 4d": 1, "Pb 6p": 1, "the rest": 3}}, "ground_state": {"method": "r²SCAN+U", "program": "dft", "energy_above_hull_meV_per_atom": 89, "magnetic_order": "antiferromagnetic", "kind_of_order_is_decided_in_this_method": false}, "notes_on_the_results": {"notes": ["The remaining notes are on the crystal's structure and ground state.", "The ground state's moments on plutonium are the spins alone, without the orbital moments that spin–orbit coupling brings. The real moments on plutonium, and their order, may be quite different, or they may vanish.", "The magnetic order is undecided, since the lowest states are too close to rank with confidence.", "The gap depends on the order: in r²SCAN+U and on the same k-points, another state, with a net moment of 2.0 μB per formula unit, has a gap that is 0.14 eV narrower.", "The electrons with a U may settle in several states, and this is the lowest that a search found in this cell."]}, "run_times": {"this_property": ["r²SCAN+U single point with density of states, 2 runs (20 atoms, 75 k-points, 726-point k-mesh for the density of states, spin-polarised): 2.8 to 3.1 min each on 16 vCPUs (Intel Xeon).", "Of these, the runs added for the analysis of the shells (methods run: r²SCAN+U) used 45 vCPU-minutes.", "Of these, the runs added for the analysis of the band edges (methods run: r²SCAN+U) used 50 vCPU-minutes.", "A calculation may also rest on runs that weren't added for it."]}}